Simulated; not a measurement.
{"formula": "Rb3PbGe2Cl9", "space_group": "P-3m1", "property": "band gap", "method": {"name": "HSE06, without phonons or spin–orbit coupling, but for the values that name the coupling", "program": "dft", "known_error": "In our tests on 56 compounds of Tl, Pb or Bi, HSE06 without spin–orbit coupling missed the measured gap by 0.5 eV on average, and was usually too wide."}, "notes": ["The change that spin–orbit coupling makes to the gap is from HSE06 made self-consistent with it.", "If this is a halide perovskite, its gap with the coupling is far too narrow: in our tests by 0.5 eV with germanium, and in static cubic cells by 1.1 to 2.1 with tin and 1.5 with lead."], "values": {"band_gap_eV": 1.63, "gap_type": "direct", "valence_top_at": "A", "conduction_bottom_at": "A", "least_direct_gap_eV": 1.63, "band_gap_with_spin_orbit_eV": 1.0, "least_direct_gap_with_spin_orbit_eV": 1.0}, "structure": {"cell": {"a": 7.495, "c": 9.353}, "sites": [["Rb", "1a", 0, 0, 0], ["Rb", "2d", "1/3", "2/3", 0.3052], ["Pb", "1b", 0, 0, 0.5], ["Ge", "2d", "1/3", "2/3", 0.8404], ["Cl", "3e", 0.5, 0, 0], ["Cl", "6i", 0.1721, 0.8279, 0.6805]], "relaxed_in": "r²SCAN+rVV10", "starting_structure": "a calculated one from the Alexandria database"}, "ground_state": {"method": "r²SCAN+rVV10", "program": "dft", "energy_above_hull_meV_per_atom": 64, "band_gap_eV": 1.25, "band_gap_with_spin_orbit_eV": 0.64, "magnetic_order": "none"}, "run_times": {"this_property": ["HSE06 single point with band energies, 2 runs (15 atoms, bands at 1 k-point): 21 s (9 k-points) and 29 s (36 k-points) on 16 vCPUs (Intel Xeon).", "HSE06+SOC single point with band energies (15 atoms, 9 k-points, bands at 1 k-point): 44 s on 32 vCPUs (Intel Xeon).", "Together these used 37 vCPU-minutes."]}}